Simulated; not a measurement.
{"formula": "Bi4GeTe7", "space_group": "P-3m1", "property": "the gap in a hybrid whose share of exact exchange follows the crystal's screening", "method": {"name": "a dielectric-dependent hybrid, starting from the crystal as relaxed in r²SCAN+rVV10", "program": "dft", "run_in": "DD-r²SCANH", "by_quantity": ["band gap: DD-r²SCANH; without spin–orbit coupling, which may invert its bands"], "in_general": "DD-r²SCANH is r²SCAN with a share 1/ε∞ of exact exchange at every range. Elements beyond Ni bring spin–orbit coupling, except beside some lanthanides. Zero-point motion, narrowing wide gaps by up to 1 eV, is omitted. Allowing for both, over 39 solids (Riemelmoser et al., 2026, Nat. Commun. 17, 8323) its mean error was 0.1 eV for gaps under 4.5 eV and 0.4 above. HSE06 rivals it only below 2 eV. The DFT code gives the permittivity and the levels, and our own scripts find the band edges among them.", "caveats": ["This hybrid has no fitted number, but its authors chose r²SCAN as its base by agreement with measured band gaps, and this crystal may have been among those compared.", "The real crystal has Ge and Bi partly mixed. This is an ordered model of it."]}, "caution": "Some of these results are doubtful; see the notes after them.", "structure": {"cell": {"a": 4.359, "c": 24.436}, "sites": [["Bi", "2d", "1/3", "2/3", 0.1523], ["Bi", "2d", "1/3", "2/3", 0.4159], ["Ge", "1a", 0, 0, 0], ["Te", "1b", 0, 0, 0.5], ["Te", "2c", 0, 0, 0.2231], ["Te", "2d", "1/3", "2/3", 0.6549], ["Te", "2d", "1/3", "2/3", 0.9329]], "relaxed_in": "r²SCAN+rVV10", "starting_structure": "a calculated one from the Materials Project"}, "values": {"band_gap_by_DD-r²SCANH_in_eV": null, "excess_of_the_least_direct_gap_over_the_band_gap_by_DD-r²SCANH_in_eV": null, "electronic_permittivity_by_r²SCAN": 27.22}, "notes_on_the_results": {"notes": ["The DFT code calculated the crystal as relaxed in r²SCAN+rVV10, with no atom moved, in the dielectric-dependent hybrid DD-r²SCANH, which here is r²SCAN with 3.7% exact exchange at every range.", "That share is the inverse of the electronic permittivity, which by perturbation theory in r²SCAN is 27.2, the mean of the principal values 20.3, 30.7 and 30.7. One share is a rough description of screening that differs so much by direction.", "Band gap in DD-r²SCANH, without spin–orbit coupling: 0.92 eV, direct, at A.", "The gap with the coupling isn't given. The coupling leaves r²SCAN with little or no gap, so this calculation can't rule out that it inverts the bands, which this hybrid would misjudge."]}, "run_times": {"this_calculation": ["r²SCAN DFPT permittivity and Born charges with their ground state (12 atoms, 144 k-points, 288-point k-mesh for the density and further k-points of its own for the field's response): 7 s on one H100 GPU.", "r²SCAN-based global hybrid single point (12 atoms, 36 k-points): 29 s on 16 vCPUs (AMD EPYC).", "r²SCAN-based global hybrid single point with band energies (12 atoms, 36 k-points, bands at 5 k-points): 91 s on 16 vCPUs (AMD EPYC).", "r²SCAN+SOC single point with band energies (12 atoms, 36 k-points, with a search for the band edges over many further k-points): 8 s on 16 vCPUs (AMD EPYC).", "Together these used 34 vCPU-minutes and 7 s of an H100."]}}